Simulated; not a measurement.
{"formula": "Zr5Ni2Al", "space_group": "I4/mmm", "property": "magnetic moments under pressure", "method": {"name": "r²SCAN, from cells of slightly less and more volume with the shape and atoms relaxed, at 0 K", "program": "dft", "known_error": "In our tests of r²SCAN on three strongly magnetic metals, the net moment's fall with pressure was within 12% of the measured one in two of them, but three times too small in YFe₂, and in 29 crystals whose d ln m/d ln V was 1 or more, another meta-GGA found no magnetic order in half, and typically differed by a factor of two in the rest."}, "caution": "The crystal's structure or ground state is in some doubt; see the notes after the results.", "values": {"log_moment_slope_with_log_volume": 2.87, "hydrostatic_bulk_modulus_GPa": 113}, "structure": {"cell": {"a": 4.372, "c": 15.587}, "sites": [["Zr", "2a", 0, 0, 0], ["Zr", "8g", 0, 0.5, 0.1405], ["Ni", "4e", 0, 0, 0.2471], ["Al", "2b", 0, 0, 0.5]], "relaxed_in": "r²SCAN", "starting_structure": "a calculated one from the Alexandria database"}, "ground_state": {"method": "r²SCAN", "program": "dft", "energy_above_hull_meV_per_atom": 107, "magnetic_order": "antiferromagnetic"}, "notes_on_the_results": {"notes": ["With 2% less and more volume (steps of 0.02 in ln V), and the shape and atoms relaxed, in the same magnetic order, the pressure changes by +2.34 and −2.17 GPa, which is a bulk modulus of 113 GPa. Each 1% of volume changes a by 0.36% and c by 0.29%.", "The integral of the spin density's size, which is 0.29 μB per atom, changes by −5.73% when squeezed and by +5.74% when stretched, so d ln m/d ln V is 2.87.", "The remaining notes are on the crystal's structure and ground state.", "DFT often gives a metal weak moments that the real one lacks, so this one's may not be real."]}, "run_times": {"this_property": ["r²SCAN relaxation in a fixed cell, 5 runs (16 atoms, 288 k-points, spin-polarised): from 45 s (1 step) to 91 s (3 steps) on 16 vCPUs (Intel Xeon), summing to 5.6 min."]}}